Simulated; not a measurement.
{"formula": "AsP", "space_group": "P2_1/m", "property": "plasma frequency and Fermi velocity", "method": {"name": "r²SCAN+rVV10", "program": "The DFT code and BoltzTraP2 26.3.1", "known_error": "In our tests on 28 metals, its plasma frequencies missed the measured ones by 13% in the median and were mostly too high, most of all in the magnets Fe and FeSn, at 1.7 and 2.6 times the measured."}, "notes": ["BoltzTraP2 interpolated the bands from 1540 irreducible k-points. The sums over the Fermi surface are at 300 K, without spin–orbit coupling. The plasma frequency is Drude's, unscreened. All electrons are taken to have one mean free path λ, which isn't calculated. Correlations that make electrons heavier are left out."], "caution": "Some of these results are doubtful; see the notes after them.", "values": {"plasma_frequency_eV": 0.74, "rms_fermi_velocity_1e5_m_per_s": 2.88, "resistivity_times_mean_free_path_1e-16_ohm_m2": 277, "lowest_plasma_frequency_eV": 0.68, "highest_plasma_frequency_eV": 0.83, "resistivity_times_mean_free_path_along_best_axis_1e-16_ohm_m2": 214, "resistivity_times_mean_free_path_along_worst_axis_1e-16_ohm_m2": 329}, "structure": {"cell": {"a": 4.636, "b": 3.416, "c": 5.945, "beta": 90.6}, "sites": [["As", "2e", 0.1543, 0.25, 0.0879], ["P", "2e", 0.8736, 0.25, 0.4188]], "relaxed_in": "r²SCAN+rVV10", "starting_structure": "a calculated one from the Alexandria database"}, "ground_state": {"method": "r²SCAN+rVV10", "program": "dft", "energy_above_hull_meV_per_atom": 57, "magnetic_order": "none"}, "notes_on_the_results": {"notes": ["The plasma frequency is 0.83 eV at 5° from a, 0.69 at 5° from the normal to the ab plane and 0.68 along b, with a root mean square of 0.74. On their own k-mesh, these sums have 0.059 states per eV and atom at the Fermi level.", "The resistivity times λ is 214 × 10⁻¹⁶ Ω m² at 4° from a, 319 at 4° from the normal to the ab plane and 329 along b, with a harmonic mean of 277.", "In this method it has few carriers, whose number rests on a slight overlap of the bands, so these figures are only rough.", "The remaining notes are on the crystal's structure and ground state.", "The crystal's relaxation moved far from the starting structure.", "Another structure of this formula, one from the Materials Project in space group C2/m, lies 32 meV per atom below the crystal.", "The ground state's bands, in r²SCAN+rVV10, touch or overlap only slightly, and that functional can close a real gap."]}, "run_times": {"this_property": ["r²SCAN+rVV10 single point with band energies (4 atoms, 480 k-points, bands at 210 k-points): 9 s on 4 vCPUs (AMD EPYC).", "r²SCAN+rVV10 single point with band energies, 4 runs (4 atoms, 480 k-points): from 5 s (bands at 320 k-points) to 11 s (bands at 1,540 k-points) on 16 vCPUs (AMD EPYC), summing to 30 s.", "BoltzTraP2, band interpolation and Boltzmann transport, 3 runs (4 atoms, 2 bands): from 4 s (210 irreducible k-points) to 11 s (1,540 irreducible k-points) on 4 vCPUs (AMD EPYC), summing to 19 s.", "Together these used 9.9 vCPU-minutes."]}}